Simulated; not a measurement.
{"formula": "BaAs2S4", "space_group": "P1", "property": "effective masses", "method": {"name": "r²SCAN+rVV10 without spin–orbit coupling or phonons, as the bare bands' conductivity masses, averaged over each edge's carriers at 300 K", "program": "The DFT code and BoltzTraP2 26.3.1", "known_error": "In our tests against HSE06 with spin–orbit coupling, r²SCAN's mean masses were 8% off for the electrons of 12 semiconductors and 13% off for the holes of nine, which were mostly too light."}, "notes": ["A carrier's mass is the harmonic mean over directions.", "The distance to the next band is the least at one k-point, among the states within 0.1 eV of the edge.", "Coordinates of k are in the reciprocal axes of the conventional cell.", "The remaining notes are on the crystal's structure and ground state.", "The gap in r²SCAN+rVV10 is typically 20 to 30% too narrow, by our tests."], "caution": "Some of these results are doubtful; see the notes after them.", "values": {"electron_mass_mₑ": 1.1, "electron_masses_by_direction_mₑ": {"at 20° from [01−1]": 0.71, "at 20° from [1−1−1]": 1.4, "at 23° from [111]": 2.0}, "electron_density_of_states_mass_mₑ": 3.1, "effective_density_of_conduction_states_at_300_K_per_cm3": 1.4e+20, "conduction_bottom_at": "near k = (0.06, 0.43, −0.11)", "distance_to_the_next_conduction_band_eV": 0.23, "hole_mass_mₑ": 1.2, "hole_masses_by_direction_mₑ": {"at 9° from the normal to the ac plane": 0.68, "at 11° from [101]": 1.1, "at 9° from [10−1]": 6.8}, "hole_density_of_states_mass_mₑ": 2.3, "effective_density_of_valence_states_at_300_K_per_cm3": 8.5e+19, "valence_top_at": "near k = (0.08, 0.49, −0.08)", "distance_to_the_next_valence_band_eV": 0.37}, "structure": {"cell": {"a": 5.778, "b": 5.642, "c": 6.16, "alpha": 102.88, "beta": 89.36, "gamma": 104.34}, "sites": [["Ba", "1a", 0, 0, 0], ["As", "1a", 0.5299, 0.319, 0.6754], ["As", "1a", 1.0403, 0.572, 0.4651], ["S", "1a", 0.1385, 0.2231, 0.55], ["S", "1a", 0.5023, 0.95, 0.747], ["S", "1a", 0.675, 0.3106, 0.3256], ["S", "1a", 1.2056, 0.5906, 0.1484]], "relaxed_in": "r²SCAN+rVV10", "starting_structure": "a calculated one from the Alexandria database"}, "ground_state": {"method": "r²SCAN+rVV10", "program": "dft", "energy_above_hull_meV_per_atom": 67, "magnetic_order": "none"}, "notes_on_the_results": {"notes": ["HSE06 puts the conduction bottom at zone-boundary point k = (0.5, −0.5, 0), so the electrons' masses may differ from these.", "HSE06 puts the valence top at zone-boundary point k = (0, 0.5, 0), so the holes' masses may differ from these.", "The remaining notes are on the crystal's structure and ground state.", "The crystal's relaxation moved far from the starting structure.", "The crystal lies 67 meV per atom above another structure of this formula, one built by analogy with a form of BaSb₂S₄, in space group P2_1/c."]}, "run_times": {"this_property": ["r²SCAN+rVV10 single point with band energies, 5 runs (7 atoms, 48 k-points): from 9 s (bands at 158 k-points) to 29 s (bands at 320 k-points) on 16 vCPUs, summing to 72 s.", "r²SCAN+rVV10 single point with band energies (7 atoms, 48 k-points, bands at 2 k-points): 8 s on 4 vCPUs (AMD EPYC).", "BoltzTraP2, band interpolation and Boltzmann transport (7 atoms, 4 bands, 668 irreducible k-points): 15 s on 4 vCPUs (AMD EPYC).", "Together these used 21 vCPU-minutes."]}}